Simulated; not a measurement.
{"formula": "IrSiSe", "space_group": "P2_1/c", "property": "band gap under pressure", "method": {"name": "r²SCAN, from cells of slightly less and more volume with the shape and atoms relaxed, at 0 K", "program": "dft", "known_error": "In our tests of r²SCAN on nine mostly stiff crystals without moments, the gap's dE/d ln V was on average 1.0 eV from the measured one and its dE/dP 7 meV per GPa, though a soft crystal's error per GPa can be many times that."}, "notes": ["The slopes leave out spin–orbit coupling, which can change them.", "The remaining notes are on the crystal's structure and ground state.", "The gap in r²SCAN is typically 20 to 30% too narrow, by our tests."], "values": {"gap_slope_with_pressure_meV_per_GPa": 14.9, "gap_slope_with_log_volume_eV": -2.32, "least_direct_gap_slope_with_log_volume_eV": -2.22, "hydrostatic_bulk_modulus_GPa": 156}, "structure": {"cell": {"a": 6.073, "b": 6.058, "c": 6.115, "beta": 112.23}, "sites": [["Ir", "4e", 0.2195, 0.0107, 0.2064], ["Si", "4e", 0.1518, 0.1384, 0.8237], ["Se", "4e", 0.3402, 0.6157, 0.1388]], "relaxed_in": "r²SCAN", "starting_structure": "a guess, made by putting other elements into another crystal's structure, and relaxing or resizing it with learned potentials"}, "ground_state": {"method": "r²SCAN", "program": "dft", "energy_above_hull_meV_per_atom": 0, "band_gap_eV": 1.18, "band_gap_with_spin_orbit_eV": 1.16, "magnetic_order": "none"}, "notes_on_the_results": {"notes": ["With 2% less and more volume (steps of 0.02 in ln V), and the shape and atoms relaxed, the pressure changes by +3.26 and −2.96 GPa, which is a bulk modulus of 156 GPa. Each 1% of volume changes a by 0.37%, b by 0.28% and c by 0.30%, and the angles too.", "The r²SCAN gap changes by +48 meV when squeezed and by −45 meV when stretched, so dE/d ln V is −2.32 eV and dE/dP is 14.9 meV per GPa.", "The least direct gap changes by +45 meV when squeezed and by −44 meV when stretched, so its dE/d ln V is −2.22 eV and its dE/dP is 14.3 meV per GPa."]}, "run_times": {"this_property": ["r²SCAN relaxation in a fixed cell, 7 runs (12 atoms, 180 k-points): from 13 s (4 steps) to 27 s (5 steps) on 16 vCPUs (AMD EPYC), summing to 2.2 min.", "r²SCAN single point with band energies, 3 runs (12 atoms, 48 k-points, bands at 56 k-points): 18 to 19 s each on 4 vCPUs (AMD EPYC), summing to 55 s.", "Together these used 40 vCPU-minutes."]}}